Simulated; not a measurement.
{"formula": "Nb4V2In3C3", "space_group": "C2/c", "property": "orbital make-up of the electronic states", "method": {"name": "r²SCAN, with Löwdin's projections of the states", "program": "our DFT code", "known_error": "In our tests on 61 crystals, our DFT code and VASP agreed within 0.05 eV on a centre and 1 point on a share nine times in ten, but another choice of orbitals often changes a share by 10 to 60% of itself, and typically moves a centre by 0.1 eV, or by 0.3 for an early metal's d and 0.7 for a metal's p."}, "notes": ["Our DFT code projects the states on free atoms' orbitals, made orthogonal by Löwdin's method, and our own script averages over energy, so counts and shares are approximate.", "A shell's centre is the mean energy of the middle 80% of its filled states, over all its element's atoms, and its marks are the means around their 10% and 90% points. Its count includes its share of the bonds, so a formally empty shell has one too.", "Energies are from the Fermi level, and states are counted down to −17 eV. A shell may have gaps between its marks, so its centre is a mean and needn't be a level. Weight in a distant band can pull a mark far out, and the centre too.", "Densities of states are of both spins, and are converged to about 5%, except beside narrow peaks and in dips. Those at the Fermi level are averaged over about 0.1 eV, so beside a steep edge they take in its tail.", "The rest of the states lies in shells that aren't named, such as most elements' outer s, or in no orbital, as between the atoms. Most metals' empty p shells aren't projected on, so their neighbours' counts and shares take in part of that weight.", "These states are calculated without spin–orbit coupling, which would split In 5p."], "values": {"filled_shells": {"Nb 4d": {"electrons_per_atom": 4.1, "centre_eV": -3.19, "lower_mark_eV": null, "upper_mark_eV": -0.6}, "V 3d": {"electrons_per_atom": 3.8, "centre_eV": -2.34, "lower_mark_eV": -5.9, "upper_mark_eV": -0.3}, "In 5s": {"electrons_per_atom": 1.1, "centre_eV": -6.08, "lower_mark_eV": -9.0, "upper_mark_eV": -2.7}, "In 5p": {"electrons_per_atom": 2.2, "centre_eV": -3.42, "lower_mark_eV": null, "upper_mark_eV": -1.4}, "C 2p": {"electrons_per_atom": 3.2, "centre_eV": -4.68, "lower_mark_eV": -6.0, "upper_mark_eV": -3.4}}, "states_at_the_fermi_level_per_eV_per_atom": 0.51, "mean_states_per_eV_per_atom_in_ranges_from_the_fermi_level": {"−1.5 to 0 eV": 0.41, "−0.3 to 0 eV": 0.5, "0 to 0.3 eV": 0.54, "0 to 1.5 eV": 0.66}, "shares_at_the_fermi_level_percent": {"Nb 4d": 45, "V 3d": 41, "In 5p": 8, "C 2p": 3, "the rest": 3}, "states_at_the_fermi_level_per_eV_per_atom_of_its_element": {"Nb 4d": 0.69, "V 3d": 1.26, "In 5s": 0.007, "In 5p": 0.16, "C 2p": 0.063}}, "structure": {"cell": {"a": 9.39, "b": 5.417, "c": 14.507, "beta": 102.46}, "sites": [["Nb", "8f", 0.1113, 0.0822, 0.0832], ["Nb", "8f", 0.2217, 0.0837, 0.4167], ["V", "8f", 0.0584, 0.4165, 0.9245], ["In", "4e", 0, 0.9039, 0.25], ["In", "8f", 0.1601, 0.4231, 0.2495], ["C", "4c", 0.25, 0.25, 0], ["C", "8f", 0.0801, 0.2596, 0.5]], "relaxed_in": "r²SCAN", "starting_structure": "a calculated one from the Open Quantum Materials Database"}, "ground_state": {"method": "r²SCAN", "program": "our DFT code", "energy_above_hull_meV_per_atom": 23, "magnetic_order": "none"}, "notes_on_the_results": {"notes": ["Part of Nb 4d lies far down, among the s bands, which pull its lower mark down to −7.9 eV, so that isn't given as a value.", "Part of In 5p lies far down, among the s bands, which pull its lower mark down to −7.7 eV, so that isn't given as a value.", "Within 1.5 eV of the Fermi level the density of states, per eV and atom and averaged over about 0.1 eV, is highest (0.84) at +0.85 eV. Within 1.5 eV of the Fermi level it is lowest (0.30) at −1.05 eV."]}, "run_times": {"this_property": ["Our DFT code, r²SCAN single point with density of states (24 atoms, 8×8×8 k-mesh, 14×14×14 k-mesh for the density of states): 3.0 min on 16 vCPUs (AMD EPYC)."]}}